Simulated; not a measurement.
{"film": "amorphous In–Ga–Zn oxide (In:Ga:Zn = 1:4:1)", "defect": "two H in an oxygen vacancy", "method": "Plane-wave PAW DFT in VASP 6.6.1, with the potentials In_d, Ga_d_GW, Zn, O and H, at 450 eV, in a periodic amorphous cell of about 72 metal atoms, made self-consistent at the one k-point (¼, ¼, ¼). Each run begins with a rough one in PBEsol, which in a charged cell gives a BRMIX warning, as it starts from neutral atoms. Every run is a single point at a structure that r²SCAN relaxed in our DFT code, in a cell that a learned potential had quenched. A defect's structure is a minimum from a search about one site. It needn't be the lowest there, nor its charge the stable one. The cell has one defect for about 100 O, and a uniform background cancels any charge. Its O are matched to the perfect film's by the least movement, which also names any vacant site, and a distance from the defect is from the nearest of that site and its H. r²SCAN and LAK are meta-GGAs, and HSE06 is a screened hybrid. A quadrupole coupling, as NMR sees it, is C_Q = eQV_zz/h, where V_zz is the largest principal value in size of the electric field gradient at the nucleus, with the atoms at rest and no spin. η is that tensor's asymmetry, from 0 to 1, and near 1 the sign of C_Q means little. Q is 2.85783 for ²H, −25.58 for ¹⁷O, 772 for ¹¹⁵In, 107 for ⁷¹Ga and 122 for ⁶⁷Zn, in mb (Pyykkö, Mol. Phys. 116, 1328, 2018), the last good to 8%. The cores are frozen, so their polarisation is left out. The atoms described are any H, any hydroxyl's O, the nearest metal to any H on metal and, where electrons are trapped, the nearby metal or pair of metals whose spheres gain most s electrons in r²SCAN. Beside an H, those must also match the metals that hold the electrons in our DFT code. If that leaves no O or no metal, the most changed one is added, which is that within 4 Å whose 1s level the defect moves most, up or down. In, Ga and Zn count as bonded to O within 2.65, 2.35 and 2.5 Å, and to H within 2.45, 2.2 and 2.25, and H to O within 1.3.", "film's_making": "The film is modelled by 8 cubic, periodic and stoichiometric cells of 174 atoms, with no surface and no hydrogen of their own. A learned potential cooled each from a melt, at 10 K/ps from 1,900 to 700 K, at no pressure. r²SCAN relaxed the cells to zero pressure, though a cube keeps a shear stress of about 1 GPa, and aged them: it put a vacancy (neutral, and +2) or a proton at each O, or a hydride beside each metal atom, relaxed, undid that and relaxed again, and kept any form that was over 0.04 eV lower with no O–O or metal–metal bond. A wider search can still find lower ones. A sputtered or ALD film isn't made so, and its structure may differ.", "known_errors": "Against PySCF's r²SCAN with all electrons in 11 small molecules, the gradients at In, Ga and Zn were on average 10 to 12% too small with the usual potentials, and 2 to 4% with semicore ones, which free the next s and p shells. With either they were about 4% too small at O, and 3% too large at H. In four cells of amorphous InGaZnO₄, semicore potentials raised In's by 10%, Ga's by 9% and Zn's by 4%. No value here is corrected for that. In five defects' cells with the usual potentials, a cutoff of 600 eV or four k-points moved an element's in r²SCAN by under 1% on average. No larger cell was tried, and no second code has repeated a film.", "lab_check": "Against seven measured couplings of Zn, Ga and O in crystalline oxides and hydroxides, r²SCAN's median miss was 20%, which misses our bar of 15%, LAK's 20% and HSE06's 18%. r²SCAN's were 20 to 26% too small at three Ga, 43% at the one Zn, and up to 17% too large at three O. With semicore potentials, which we tried afterwards, its median miss was 18%. We found none at In or H, or in a film.", "series": "Quadrupole couplings: pairs of H in oxygen vacancies in amorphous In–Ga–Zn oxide (In:Ga:Zn = 1:4:1)", "cell": {"name": "cell 4, site 108, from a later search", "atoms_with_no_defect": "In12 Ga48 Zn12 O102", "side_Å": 12.87, "film's_density_g/cm³": 5.53}, "charge": "+2", "hydrogen_is": "one H on metal and a hydroxyl", "metals_about_the_vacant_site_in_the_perfect_film": "Ga2Zn", "atoms_within_4_Å_of_the_defect_or_described_below,_by_their_numbers_in_this_cell,_xyz_in_Å": "the vacant site: 0.00 0.25 -0.05; H 173: 0.00 0.00 0.00; H 174: -0.65 0.67 3.04; O 151: -0.18 0.36 3.83; Ga 21: -0.96 -1.19 -0.49; Ga 34: 0.62 1.59 1.15; O 108: -1.18 1.84 1.59; O 120: -2.40 -0.48 2.83; Ga 45: -1.17 -1.23 4.23; Ga 43: 0.78 1.89 4.51; Ga 49: -2.92 1.20 2.18; O 152: 1.90 0.38 1.60; O 163: -1.75 -0.03 -1.85; Zn 63: -0.53 1.35 -2.30; O 154: 0.77 2.82 2.74; O 97: 0.19 -2.30 1.24; O 80: 0.94 2.73 -0.30; Ga 39: 1.78 -1.49 1.52; O 157: -0.07 -2.41 -1.59; Ga 12: -1.09 3.61 2.41; O 168: -2.55 -1.83 0.20; O 81: -2.80 3.05 3.13; O 93: 1.40 1.34 -2.79; O 158: -0.37 2.55 5.79; O 133: -2.19 -0.77 5.78; O 145: 2.76 -2.09 0.04; O 140: 2.35 0.99 4.81; O 102: -1.39 3.02 -1.71; Ga 20: 1.71 -2.84 -1.34; Ga 55: 2.60 2.61 -1.22; O 87: 0.11 -2.19 5.31; O 147: -1.64 -2.95 3.37; O 160: 3.51 0.98 -1.33; Ga 27: 2.73 -0.01 -2.74; O 109: -3.73 1.18 0.44; O 88: -4.58 1.17 3.19; Ga 52: -3.54 -2.00 2.50; In 7: -4.06 0.19 5.07; O 162: -3.06 1.86 6.00; In 1: -2.27 3.58 5.26", "about_this_form": ["The perfect film here is a lower form of the cell, to which the search for this defect led."], "nuclei": [{"nucleus": "²H of atom 173", "is": "an H on metal", "neighbours_(and_how_many_O_each_metal_has)": "Ga at 1.61 Å (3 O), Ga at 2.05 Å (4 O); nearest O at 2.51 and 2.55 Å", "C_Q_MHz": {"r²SCAN": 0.08, "LAK": 0.083, "HSE06": 0.082}, "η": {"r²SCAN": 0.03, "LAK": 0.04, "HSE06": 0.03}}, {"nucleus": "²H of atom 174", "is": "a hydroxyl's H", "neighbours_(and_how_many_O_each_metal_has)": "nearest O at 0.973 and 1.93 Å; its O has Ga at 1.92 Å (5 O), Ga at 1.92 Å (5 O)", "C_Q_MHz": {"r²SCAN": 0.261, "LAK": 0.26, "HSE06": 0.263}, "η": {"r²SCAN": 0.08, "LAK": 0.08, "HSE06": 0.07}}, {"nucleus": "¹⁷O of atom 151", "is": "a hydroxyl's O", "neighbours_(and_how_many_O_each_metal_has)": "Ga at 1.92 Å (5 O), Ga at 1.92 Å (5 O); H at 0.973 Å", "from_the_defect_Å": 0.97, "in_the_perfect_film": "Ga at 1.86 Å (5 O), Ga at 1.87 Å (4 O), Ga at 1.93 Å (5 O)", "moved_from_there_Å": 0.43, "in_the_perfect_film_in_r²SCAN": {"C_Q_MHz": 6.04, "η": 0.18}, "C_Q_MHz": {"r²SCAN": 7.05, "LAK": 6.87, "HSE06": 7.22}, "η": {"r²SCAN": 0.53, "LAK": 0.65, "HSE06": 0.5}}, {"nucleus": "⁷¹Ga of atom 21", "is": "the nearest metal to an H on metal", "neighbours": "O at 1.85, 1.86 and 1.95 Å; H at 1.61 Å; nearest metal Ga at 3.11 Å", "from_the_defect_Å": 1.61, "in_the_perfect_film": "O at 1.84, 1.85, 1.87, 2.00 and 2.29 Å; nearest metal Zn at 2.85 Å", "moved_from_there_Å": 0.06, "in_the_perfect_film_in_r²SCAN": {"C_Q_MHz": 21.4, "η": 0.81}, "C_Q_MHz": {"r²SCAN": 18.7, "LAK": 19.0, "HSE06": 19.1}, "η": {"r²SCAN": 0.99, "LAK": 0.97, "HSE06": 0.99}}], "other_atoms_within_4_Å": {"columns": "the atom (and its neighbours), its distance from the defect in Å, C_Q in MHz in the perfect film in r²SCAN, the same here in r²SCAN, LAK and HSE06, and η here in r²SCAN", "rows": ["Ga 34 (4 O and 1 H, was 5 O) 1.90 34.6 24.2 24.6 25.3 0.78", "O 108 (Ga3) 1.93 5.04 5.03 4.75 5.19 0.64", "O 120 (Ga3) 2.11 5.01 5.28 5.00 5.45 0.48", "Ga 45 (5 O) 2.30 -5.9 10.3 10.3 10.7 0.70", "Ga 43 (5 O, was 4 O) 2.39 23.8 -22.7 -23.0 -23.5 0.48", "Ga 49 (5 O, was 4 O) 2.48 -17.9 13.2 13.3 13.5 0.61", "O 152 (InGa2) 2.51 5.23 5.62 5.21 5.84 0.68", "O 163 (Ga2Zn) 2.53 4.89 5.39 4.98 5.59 0.40", "Zn 63 (4 O) 2.56 14.4 26.2 26.6 26.6 0.53", "O 154 (Ga4) 2.59 1.43 1.31 -1.31 1.35 0.97", "O 97 (Ga2, was Ga3) 2.62 5.42 5.46 5.11 5.65 0.73", "O 80 (Ga3) 2.67 5.41 5.92 5.67 6.08 0.26", "Ga 39 (4 O) 2.77 -13.4 -18.2 -18.2 -19.2 0.19", "O 157 (Ga3) 2.89 6.29 6.26 5.84 6.50 0.03", "Ga 12 (5 O) 3.03 -6.9 -7.7 -7.7 -8.0 0.84", "O 168 (InGa2) 3.15 4.89 4.11 3.90 4.26 0.39", "O 81 (InGa3, was InGa2) 3.20 6.16 3.27 3.04 3.44 0.70", "O 93 (Ga3Zn, was Ga2Zn) 3.26 3.37 2.34 2.18 2.45 0.69", "O 158 (In3Ga) 3.34 -3.63 -2.46 -2.39 -2.52 0.16", "O 133 (In2Ga2, was In2Ga) 3.46 4.34 -2.06 -2.00 -2.08 0.75", "O 145 (Ga3) 3.46 6.22 6.02 5.61 6.22 0.38", "O 140 (InGa3) 3.50 2.52 2.48 2.31 2.59 0.72", "O 102 (InGa2Zn, was Ga2Zn) 3.52 5.30 4.03 -3.84 -4.15 1.00", "Ga 20 (4 O) 3.57 17.7 19.1 19.0 19.6 0.71", "Ga 55 (5 O, was 4 O) 3.71 16.3 17.5 17.8 18.0 0.51", "O 87 (GaZn3) 3.73 2.25 2.28 2.17 2.38 0.78", "O 147 (Ga3Zn) 3.77 -3.06 -3.68 -3.53 -3.82 0.39", "O 160 (Ga3) 3.80 5.37 5.74 5.29 6.00 0.19", "Ga 27 (4 O) 3.84 19.9 21.1 21.0 22.0 0.70", "O 109 (Ga3) 3.88 5.46 6.05 5.74 6.19 0.21", "O 88 (InGa2Zn, was InGa2) 3.96 4.69 1.87 1.84 1.96 0.82", "Ga 52 (5 O) 3.97 -24.0 -22.6 -22.9 -23.2 0.57", "In 7 (5 O) 3.99 -227 -136 -134 -145 0.40", "O 162 (In3) 3.99 -4.11 4.72 4.28 4.99 0.79", "In 1 (6 O) 4.00 -211 -250 -248 -265 0.39"]}, "run_times": ["r²SCAN ground state, with core levels and field gradients, in VASP, 2 runs (174 to 175 atoms): 750 to 792 s each on 16 vCPUs (AMD EPYC).", "LAK ground state, with core levels and field gradients, in VASP (175 atoms): 1,273 s on 16 vCPUs (Intel Xeon).", "HSE06 ground state, with core levels and field gradients, in VASP (175 atoms): 3,572 s on 16 vCPUs (AMD EPYC)."]}